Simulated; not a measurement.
{"formula": "LaPd2Si", "space_group": "Pnma", "property": "plasma frequency and Fermi velocity", "method": {"name": "r²SCAN", "program": "The DFT code and BoltzTraP2 26.3.1", "known_error": "In our tests on 28 metals, its plasma frequencies missed the measured ones by 13% in the median and were mostly too high, most of all in the magnets Fe and FeSn, at 1.7 and 2.6 times the measured."}, "notes": ["BoltzTraP2 interpolated the bands from 777 irreducible k-points. The sums over the Fermi surface are at 300 K, without spin–orbit coupling. The plasma frequency is Drude's, unscreened. All electrons are taken to have one mean free path λ, which isn't calculated. Correlations that make electrons heavier are left out."], "caution": "The crystal's structure or ground state is in some doubt; see the notes after the results.", "values": {"plasma_frequency_eV": 2.29, "rms_fermi_velocity_1e5_m_per_s": 3.12, "resistivity_times_mean_free_path_1e-16_ohm_m2": 31.6, "lowest_plasma_frequency_eV": 1.61, "highest_plasma_frequency_eV": 2.58, "resistivity_times_mean_free_path_along_best_axis_1e-16_ohm_m2": 25.3, "resistivity_times_mean_free_path_along_worst_axis_1e-16_ohm_m2": 62.2}, "structure": {"cell": {"a": 7.7, "b": 6.854, "c": 5.82}, "sites": [["La", "4c", 0.0314, 0.25, 0.1513], ["Pd", "8d", 0.1709, 0.0517, 0.5918], ["Si", "4c", 0.3714, 0.25, 0.8466]], "relaxed_in": "r²SCAN", "starting_structure": "a calculated one from the Alexandria database"}, "ground_state": {"method": "r²SCAN", "program": "dft", "energy_above_hull_meV_per_atom": 17, "magnetic_order": "none"}, "notes_on_the_results": {"notes": ["The plasma frequency is 2.58 eV along b, 2.55 along a and 1.61 along c, with a root mean square of 2.29. On their own k-mesh, these sums have 0.40 states per eV and atom at the Fermi level.", "The resistivity times λ is 25.3 × 10⁻¹⁶ Ω m² along a, 25.4 along b and 62.2 along c, with a harmonic mean of 31.6.", "The remaining notes are on the crystal's structure and ground state.", "The crystal lies 17 meV per atom above another structure of this formula, one from OQMD in space group Cmcm."]}, "run_times": {"this_property": ["r²SCAN single point with band energies, 7 runs (16 atoms, 160 k-points): from 24 s (bands at 54 k-points) to 86 s (bands at 777 k-points) on 16 vCPUs (Intel Xeon), summing to 5.3 min.", "BoltzTraP2, band interpolation and Boltzmann transport, 4 runs (16 atoms): from 3 s (6 bands, 54 irreducible k-points) to 8 s (7 bands, 777 irreducible k-points) on 4 vCPUs (AMD EPYC), summing to 17 s.", "Together these used 85 vCPU-minutes."]}}